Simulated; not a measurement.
{"formula": "CaYCuTeSe2", "space_group": "Cmcm", "property": "point defect", "of": {"defect": "La on Ca's site"}, "method": {"name": "r²SCAN+rVV10 supercell at one k-point, searched from several starting structures in PBEsol, corrected for its size, and set against HSE06's band edges", "program": "VASP 6.6.1, with our DFT code for the band edges and the permittivity, and pydefect 0.10.1 for the correction"}, "notes": ["Charges from +1 to −1 were calculated, in a supercell of 60 atoms whose images lie 11.1 Å apart. There, at one mean-value k-point, away from Γ, VASP relaxed ten defect structures with PBEsol, and then, with r²SCAN+rVV10, the best at each charge that the defect held. A relaxation stops, often at its first step in the second functional, once it is predicted to gain under 4 meV more in the first or 8 meV in the second, and that gain is counted. One that runs out of steps may have up to 50 meV left. The size correction (after Kumagai and Oba) uses a static permittivity of 13.1 to 17.3 by axis.", "Only the nearest neighbours are listed, so longer bonds may be left out.", "The remaining notes are on the crystal's structure and ground state.", "r²SCAN+rVV10 puts Cu's and Ag's filled d levels too high, so such a compound's gap is typically 0.6 to 1.1 eV too narrow, and can close."], "caution": "Some of these results are doubtful; see the notes after them.", "values": {"host_band_gap_eV": 1.47, "stable_charges": [1, 0], "transition_levels": [{"charges": "+1/0", "above_valence_band_eV": 1.42, "below_conduction_band_eV": 0.05, "kind": "shallow donor"}], "formation_energy_with_fermi_level_at_valence_band_top_eV": {"+1": -0.35, "0": 1.08}, "formation_energy_with_fermi_level_in_mid_gap_eV": 0.39, "growth_for_these_energies": {"favours_the_defect": "most", "chemical_potentials_from_elements_at_0_K_eV": {"La": -4.54, "Ca": -3.66}, "in_equilibrium_with": ["the phases into which the crystal would decompose, in its place", "elemental Cu", "solid CaTe from the Materials Project", "solid Cu₇Te₄ from OQMD", "solid LaTe₂ from the Materials Project"]}}, "structure": {"cell": {"a": 4.034, "b": 13.549, "c": 11.07}, "sites": [["Ca", "4c", 0, 0.2187, 0.25], ["Y", "4a", 0, 0, 0], ["Cu", "4c", 0, 0.5242, 0.25], ["Te", "4c", 0, 0.9013, 0.25], ["Se", "8f", 0, 0.3648, 0.5766]], "relaxed_in": "r²SCAN+rVV10", "starting_structure": "a calculated one from the Open Quantum Materials Database"}, "ground_state": {"method": "r²SCAN+rVV10", "program": "our DFT code", "energy_above_hull_meV_per_atom": 41, "magnetic_order": "none"}, "notes_on_the_results": {"notes": ["Aligned by the mean electrostatic potential, HSE06's valence-band top lies 0.36 eV below r²SCAN+rVV10's, and its conduction-band bottom 0.11 eV above r²SCAN+rVV10's, whose gap is 1.00 eV with the supercell's settings. These values leave out spin–orbit coupling, which narrows the ground state's gap by 0.07 eV. Unless it is said below, a deep level stays put while those edges move, so its depth changes by that edge's shift.", "The level (+1/0) is shallow: no deeper state of its electron was found by a search that began in PBEsol, and a hydrogen-like model with a calculated band mass of 0.77 free-electron masses binds it by roughly 0.045 eV.", "At a charge of +1, it has 4 Se at 3.04 Å, 2 Te at 3.18 Å and 2 Cu at 3.37 Å, where Ca had 4 Se at 3.01 Å, 2 Te at 3.19 Å and 2 Cu at 3.32 Å.", "These energies put the crystal 41 meV per atom above its competing phases of other formulas, so it is taken as level with them, which narrows the chemical potentials' range or fixes them.", "Where La has a partly filled d or f shell, its levels are less sure, since r²SCAN misplaces such a shell. At a charge of −1 the extra electrons spread widely from each of the search's usual starting structures that settled in PBEsol, whose conduction band lies too low. So four distorted starting structures were relaxed again at a k-point where that band lies 0.32 eV higher. None gave a settled structure with those electrons localised in the gap. A DX centre isn't ruled out.", "With the Fermi level at the valence-band top, the formation energy is 2.87 eV at a charge of −1. By these runs that charge is never stable, and in a larger cell the defect may not keep it.", "With the Fermi level less than 0.35 eV above the valence-band top its energy is below zero, so it would form until it had pushed the Fermi level back."], "on_the_method": {"known_error": "Twenty donors' levels were 0.15 eV from measured ones on average, but the seven deeper than 0.1 eV were 0.4 off and the worst 1.4; formation energies were 0.5 eV off for Schottky and Frenkel pairs, nearly all in halides, and a like calculation of neutral oxygen vacancies was 0.8 eV off."}}, "run_times": {"this_property": ["Our DFT code, r²SCAN single point, 2 runs (12 atoms): 12 s (40 k-points) and 36 s (144 k-points) on 4 vCPUs (AMD EPYC).", "Our DFT code, r²SCAN single point with band energies, 2 runs (12 atoms, 40 k-points): 16 s (bands at 4 k-points) and 27 s (bands at 52 k-points) on 4 vCPUs (AMD EPYC).", "Our DFT code, HSE06 single point with band energies (12 atoms, 81 k-points, bands at 1 k-point): 2.6 min on 16 vCPUs (AMD EPYC).", "Our DFT code, r²SCAN single point with band energies (12 atoms, 96 k-points, bands at 4 k-points): 21 s on 4 vCPUs (Intel Xeon).", "Our DFT code, r²SCAN DFPT Γ-point phonons, permittivity and Born charges with their ground state (12 atoms, 96 k-points, further k-points of its own for the field's response): 2.7 min on 16 vCPUs (Intel Xeon).", "pydefect, finite-size charge corrections, 10 runs: 2 to 3 s each on 4 vCPUs (AMD EPYC), summing to 22 s.", "Its runs, timed or not, include those on the perfect crystal, and any on an element, but not those behind its hull of competing phases."]}}